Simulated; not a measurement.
{"series": "Wet etching by water, with 3 further water molecules: Ge(SiH₃)–H, with H or F on the centre", "what_changes": "the number of F groups on the centre", "about": "These values are gathered from the members' own records, and the series may have further members that aren't given here. A pair of members is compared in the methods that have both. The methods disagree on it if two put it in opposite orders, each by more than any stated margin, and it's otherwise too close to tell if one is within that margin. Signs are counted likewise. A percentage is null where the mean size is within the margin. Agreement between methods doesn't show that they're right.", "quantities": [{"quantity": "the free-energy barrier at 25 °C, in kJ/mol, as the largest rise from the separate reactants, their complex or an intermediate", "methods_and_checks": ["Each cluster is a free molecule, whose name gives the bond that breaks after a dash, or as atoms 1 and 2 of its SMILES, and one step's rate isn't a film's etch rate. The functionals' values are def2-TZVPD single points by PySCF 2.15.1, in SMD water unless another continuum is named, on B3LYP-D4's structures, which a learned potential proposed, and with B3LYP-D4's vibrations. Any CCSD(T) is Psi4 1.11's DLPNO, with MP2's correction to the basis limit and ωB97M-V's solvation. The separate reactants are the cluster alone, and the etchant with its waters, each at 1 mol/L but for water, which is pure. Every method's barrier is along the path whose top is the lowest found by ωB97M-V, though it may start from a minimum beside that path, and every method's highest free energy is on that same path, which needn't be the lowest by the other methods. These calculations missed their check against measurements. ωB97M-V's barriers are 13 kJ/mol (17%) off on average for molecules in water, and order 49 of 53 clearly different pairs rightly, but its differences are about as far off as the measured ones are large. Against films' etch rates it's 27 kJ/mol (30%) off for Si, Ge and their compounds, and 44 (54%) too low for metals' oxides. It orders only 24 of 35 clear pairs of films rightly, and wrongly makes nitride faster than silica in dilute HF, and Ge slower than Si in H₂O₂."], "members": [{"member": "GeH₂(SiH₃)–H", "note": "Direct.", "ωB97M-V": 188.9, "PBE0-D3(BJ)": 177.4, "r²SCAN-D4": 168.0, "LC-ωPBE-D3(BJ)": 189.5, "CCSD(T)": 210.8, "ωB97M-V in C-PCM": 200.5}, {"member": "GeH(SiH₃)F–H", "note": "Associative.", "ωB97M-V": 137.7, "PBE0-D3(BJ)": 123.9, "r²SCAN-D4": 110.9, "LC-ωPBE-D3(BJ)": 136.9, "CCSD(T)": 156.0, "ωB97M-V in C-PCM": 142.4}, {"member": "Ge(SiH₃)F₂–H", "note": "Associative.", "ωB97M-V": 118.9, "PBE0-D3(BJ)": 106.7, "r²SCAN-D4": 88.9, "LC-ωPBE-D3(BJ)": 121.8, "CCSD(T)": 134.0, "ωB97M-V in C-PCM": 118.7}], "agreement": {"margin": 4.0, "all methods": {"on_each_member's_sign": {"agree": 3, "disagree": 0}, "on_each_pair's_order": {"agree": 3, "disagree": 0}}, "PBE0-D3(BJ) against ωB97M-V": {"on_each_member's_sign": {"agree": 3, "disagree": 0}, "on_each_pair's_order": {"agree": 3, "disagree": 0}, "mean_difference": -12.5, "mean_absolute_difference_as_percent_of_the_mean_size": 8.4, "mean_absolute_difference_in_changes_between_members_as_percent_of_their_mean_size": 3.3}, "r²SCAN-D4 against ωB97M-V": {"on_each_member's_sign": {"agree": 3, "disagree": 0}, "on_each_pair's_order": {"agree": 3, "disagree": 0}, "mean_difference": -25.9, "mean_absolute_difference_as_percent_of_the_mean_size": 17.4, "mean_absolute_difference_in_changes_between_members_as_percent_of_their_mean_size": 13.0}, "LC-ωPBE-D3(BJ) against ωB97M-V": {"on_each_member's_sign": {"agree": 3, "disagree": 0}, "on_each_pair's_order": {"agree": 3, "disagree": 0}, "mean_difference": 0.9, "mean_absolute_difference_as_percent_of_the_mean_size": 1.0, "mean_absolute_difference_in_changes_between_members_as_percent_of_their_mean_size": 5.3}, "CCSD(T) against ωB97M-V": {"on_each_member's_sign": {"agree": 3, "disagree": 0}, "on_each_pair's_order": {"agree": 3, "disagree": 0}, "mean_difference": 18.4, "mean_absolute_difference_as_percent_of_the_mean_size": 12.4, "mean_absolute_difference_in_changes_between_members_as_percent_of_their_mean_size": 9.7}, "ωB97M-V in C-PCM against ωB97M-V": {"on_each_member's_sign": {"agree": 3, "disagree": 0}, "on_each_pair's_order": {"agree": 3, "disagree": 0}, "mean_difference": 5.37, "mean_absolute_difference_as_percent_of_the_mean_size": 3.7, "mean_absolute_difference_in_changes_between_members_as_percent_of_their_mean_size": 16.9}}}, {"quantity": "the path's highest free energy above the separate reactants at 25 °C, in kJ/mol", "methods_and_checks": ["Each cluster is a free molecule, whose name gives the bond that breaks after a dash, or as atoms 1 and 2 of its SMILES, and one step's rate isn't a film's etch rate. The functionals' values are def2-TZVPD single points by PySCF 2.15.1, in SMD water unless another continuum is named, on B3LYP-D4's structures, which a learned potential proposed, and with B3LYP-D4's vibrations. Any CCSD(T) is Psi4 1.11's DLPNO, with MP2's correction to the basis limit and ωB97M-V's solvation. The separate reactants are the cluster alone, and the etchant with its waters, each at 1 mol/L but for water, which is pure. Every method's barrier is along the path whose top is the lowest found by ωB97M-V, though it may start from a minimum beside that path, and every method's highest free energy is on that same path, which needn't be the lowest by the other methods. These calculations missed their check against measurements. ωB97M-V's barriers are 13 kJ/mol (17%) off on average for molecules in water, and order 49 of 53 clearly different pairs rightly, but its differences are about as far off as the measured ones are large. Against films' etch rates it's 27 kJ/mol (30%) off for Si, Ge and their compounds, and 44 (54%) too low for metals' oxides. It orders only 24 of 35 clear pairs of films rightly, and wrongly makes nitride faster than silica in dilute HF, and Ge slower than Si in H₂O₂."], "members": [{"member": "GeH₂(SiH₃)–H", "ωB97M-V": 188.9, "PBE0-D3(BJ)": 177.4, "r²SCAN-D4": 168.0, "LC-ωPBE-D3(BJ)": 189.5, "CCSD(T)": 210.8, "ωB97M-V in C-PCM": 200.5}, {"member": "GeH(SiH₃)F–H", "ωB97M-V": 137.7, "PBE0-D3(BJ)": 123.9, "r²SCAN-D4": 110.9, "LC-ωPBE-D3(BJ)": 136.9, "CCSD(T)": 156.0, "ωB97M-V in C-PCM": 142.4}, {"member": "Ge(SiH₃)F₂–H", "ωB97M-V": 118.9, "PBE0-D3(BJ)": 106.7, "r²SCAN-D4": 88.9, "LC-ωPBE-D3(BJ)": 121.8, "CCSD(T)": 134.0, "ωB97M-V in C-PCM": 118.7}], "agreement": {"margin": 4.0, "all methods": {"on_each_member's_sign": {"agree": 3, "disagree": 0}, "on_each_pair's_order": {"agree": 3, "disagree": 0}}, "PBE0-D3(BJ) against ωB97M-V": {"on_each_member's_sign": {"agree": 3, "disagree": 0}, "on_each_pair's_order": {"agree": 3, "disagree": 0}, "mean_difference": -12.5, "mean_absolute_difference_as_percent_of_the_mean_size": 8.4, "mean_absolute_difference_in_changes_between_members_as_percent_of_their_mean_size": 3.3}, "r²SCAN-D4 against ωB97M-V": {"on_each_member's_sign": {"agree": 3, "disagree": 0}, "on_each_pair's_order": {"agree": 3, "disagree": 0}, "mean_difference": -25.9, "mean_absolute_difference_as_percent_of_the_mean_size": 17.4, "mean_absolute_difference_in_changes_between_members_as_percent_of_their_mean_size": 13.0}, "LC-ωPBE-D3(BJ) against ωB97M-V": {"on_each_member's_sign": {"agree": 3, "disagree": 0}, "on_each_pair's_order": {"agree": 3, "disagree": 0}, "mean_difference": 0.9, "mean_absolute_difference_as_percent_of_the_mean_size": 1.0, "mean_absolute_difference_in_changes_between_members_as_percent_of_their_mean_size": 5.3}, "CCSD(T) against ωB97M-V": {"on_each_member's_sign": {"agree": 3, "disagree": 0}, "on_each_pair's_order": {"agree": 3, "disagree": 0}, "mean_difference": 18.4, "mean_absolute_difference_as_percent_of_the_mean_size": 12.4, "mean_absolute_difference_in_changes_between_members_as_percent_of_their_mean_size": 9.7}, "ωB97M-V in C-PCM against ωB97M-V": {"on_each_member's_sign": {"agree": 3, "disagree": 0}, "on_each_pair's_order": {"agree": 3, "disagree": 0}, "mean_difference": 5.37, "mean_absolute_difference_as_percent_of_the_mean_size": 3.7, "mean_absolute_difference_in_changes_between_members_as_percent_of_their_mean_size": 16.9}}}, {"quantity": "the free energy of the whole reaction with the neutral reagent, between separate molecules with no explicit water at 25 °C, in kJ/mol", "methods_and_checks": ["Each cluster is a free molecule, whose name gives the bond that breaks after a dash, or as atoms 1 and 2 of its SMILES, and one step's rate isn't a film's etch rate. The functionals' values are def2-TZVPD single points by PySCF 2.15.1, in SMD water unless another continuum is named, on B3LYP-D4's structures, which a learned potential proposed, and with B3LYP-D4's vibrations. Any CCSD(T) is Psi4 1.11's DLPNO, with MP2's correction to the basis limit and ωB97M-V's solvation. The separate reactants are the cluster alone, and the etchant with its waters, each at 1 mol/L but for water, which is pure.", "Against eight measured equilibria, ωB97M-V's net reactions are 28 kJ/mol (109%) too favourable for the four in which HF replaces a borate's OH, and 6 (47%) off on average for the rest."], "members": [{"member": "GeH₂(SiH₃)–H", "ωB97M-V": 6.1, "PBE0-D3(BJ)": 12.2, "r²SCAN-D4": 2.9, "LC-ωPBE-D3(BJ)": 10.1, "CCSD(T)": 9.8, "ωB97M-V in C-PCM": 3.0}, {"member": "GeH(SiH₃)F–H", "ωB97M-V": -20.1, "PBE0-D3(BJ)": -14.7, "r²SCAN-D4": -26.6, "LC-ωPBE-D3(BJ)": -16.1, "CCSD(T)": -17.6, "ωB97M-V in C-PCM": -25.1}, {"member": "Ge(SiH₃)F₂–H", "ωB97M-V": -24.3, "PBE0-D3(BJ)": -18.8, "r²SCAN-D4": -31.9, "LC-ωPBE-D3(BJ)": -19.9, "CCSD(T)": -23.1, "ωB97M-V in C-PCM": -31.6}], "agreement": {"margin": 4.0, "all methods": {"on_each_member's_sign": {"agree": 2, "disagree": 0, "too_close_to_tell": 1}, "on_each_pair's_order": {"agree": 2, "disagree": 0, "too_close_to_tell": 1}}, "PBE0-D3(BJ) against ωB97M-V": {"on_each_member's_sign": {"agree": 3, "disagree": 0}, "on_each_pair's_order": {"agree": 3, "disagree": 0}, "mean_difference": 5.67, "mean_absolute_difference_as_percent_of_the_mean_size": 33.7, "mean_absolute_difference_in_changes_between_members_as_percent_of_their_mean_size": 2.3}, "r²SCAN-D4 against ωB97M-V": {"on_each_member's_sign": {"agree": 2, "disagree": 0, "too_close_to_tell": 1}, "on_each_pair's_order": {"agree": 3, "disagree": 0}, "mean_difference": -5.77, "mean_absolute_difference_as_percent_of_the_mean_size": 34.3, "mean_absolute_difference_in_changes_between_members_as_percent_of_their_mean_size": 14.5}, "LC-ωPBE-D3(BJ) against ωB97M-V": {"on_each_member's_sign": {"agree": 3, "disagree": 0}, "on_each_pair's_order": {"agree": 2, "disagree": 0, "too_close_to_tell": 1}, "mean_difference": 4.13, "mean_absolute_difference_as_percent_of_the_mean_size": 24.6, "mean_absolute_difference_in_changes_between_members_as_percent_of_their_mean_size": 1.3}, "CCSD(T) against ωB97M-V": {"on_each_member's_sign": {"agree": 3, "disagree": 0}, "on_each_pair's_order": {"agree": 3, "disagree": 0}, "mean_difference": 2.47, "mean_absolute_difference_as_percent_of_the_mean_size": 14.7, "mean_absolute_difference_in_changes_between_members_as_percent_of_their_mean_size": 8.2}, "ωB97M-V in C-PCM against ωB97M-V": {"on_each_member's_sign": {"agree": 2, "disagree": 0, "too_close_to_tell": 1}, "on_each_pair's_order": {"agree": 3, "disagree": 0}, "mean_difference": -5.13, "mean_absolute_difference_as_percent_of_the_mean_size": 30.5, "mean_absolute_difference_in_changes_between_members_as_percent_of_their_mean_size": 13.8}}}]}